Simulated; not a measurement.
{"formula": "Zr10Ga6C", "space_group": "P-31m", "property": "relaxed structure and formation energy", "method": {"name": "r²SCAN", "program": "dft", "known_error": "On alloys and other crystals with few anions or none in our tests, it missed measured formation enthalpies by 0.05 eV per atom and volumes by 1.5% on average. Its competing phases and elements may have used one too. Put on one zero, their energies agreed within 0.13 meV per atom in nine of ten, but about one magnetic run in fifty ended in another state."}, "notes": ["A learned potential took the relaxation's first steps, and DFT finished it. No distortion of lower symmetry was looked for, except any that an order of spins or orbitals brings, so the crystal may be unstable against one.", "The hull is built from a list of measured and predicted phases of these elements, in the same method. Most of those were relaxed by a learned potential and then loosely by DFT, which in a few left the potential's cell as it was.", "In our tests the cohesive energies of 22 transition metals missed by 0.4 eV per atom on average, and a compound carries its elements' errors in proportion.", "The states at the Fermi level are averaged over about 0.1 eV.", "A label such as Zr1 counts that element's sites, in the structure's order.", "The formation energy is relative to ω-Zr (lower in r²SCAN than its usual form), α-Ga and graphite.", "Our list of phases has no other structure of this formula, so none was compared."], "structure": {"cell": {"a": 8.113, "c": 5.736}, "sites": [["Zr", "2c", "1/3", "2/3", 0], ["Zr", "2d", "1/3", "2/3", 0.5], ["Zr", "6k", 0.234, 0, 0.2382], ["Ga", "6k", 0.3965, 0, 0.7462], ["C", "1a", 0, 0, 0]], "relaxed_in": "r²SCAN", "before_relaxation": {"source": "a guess, made by putting other elements into another crystal's structure, and relaxing or resizing it with learned potentials", "space_group": "P-31m", "cell": {"a": 8.132, "c": 5.733}, "sites": [["Zr", "2c", "1/3", "2/3", 0], ["Zr", "2d", "1/3", "2/3", 0.5], ["Zr", "6k", 0.2338, 0, 0.2388], ["Ga", "6k", 0.3962, 0, 0.7453], ["C", "1a", 0, 0, 0]]}}, "values": {"formation_energy_eV_per_atom": -0.677, "energy_above_hull_meV_per_atom": 2, "cohesive_energy_eV_per_atom": 5.47, "band_gap_eV": 0.0, "states_at_fermi_level_per_eV_per_atom": 0.75, "unenhanced_sommerfeld_coefficient_mJ_per_K2_per_mol_of_atoms": 1.76, "density_g_per_cm3": 6.82, "volume_Å3_per_atom": 19.23, "magnetic_order": "none", "dimensions_of_bonding": 3, "is_polar": false, "nearest_neighbours_Å": {"Zr–C": 2.34, "Zr–Ga": 2.8, "Zr–Zr": 2.87}, "neighbours": {"Zr1": "8 Zr (2 at 2.87 and 6 at 3.47 Å) and 6 Ga at 2.88 Å", "Zr2": "6 Ga at 2.86 Å and 8 Zr (2 at 2.87 and 6 at 3.52 Å)", "Zr3": "1 C at 2.34 Å, 5 Ga at 2.80 to 3.20 Å and 10 Zr at 3.29 to 3.55 Å", "Ga": "9 Zr at 2.80 to 3.20 Å and 2 Ga at 3.29 and 3.36 Å", "C": "6 Zr at 2.34 Å [CZr₆ octahedron]"}, "lowest_mixture_of_other_formulas": [{"formula": "Zr3Ga2", "space_group": "P4/mbm", "share_of_atoms": 0.588, "formation_energy_eV_per_atom": -0.619, "structure_is_from": "the Materials Project"}, {"formula": "Zr3GaC", "space_group": "Cmcm", "share_of_atoms": 0.294, "formation_energy_eV_per_atom": -0.78, "structure_is_from": "Alexandria"}, {"formula": "ZrGa", "space_group": "I4_1/amd", "share_of_atoms": 0.118, "formation_energy_eV_per_atom": -0.724, "structure_is_from": "the Materials Project"}], "energy_above_that_mixture_meV_per_atom": 2}, "notes_on_the_results": {"notes": ["The relaxed crystal is itself among the listed phases, one built by analogy with a form of V₁₀Ga₆C.", "No lower state came from starting with parallel or opposed spins. The first, coarse run had moments, which died in the relaxation."]}, "run_times": {"relaxation_and_ground_state": ["The learned potential PET-MAD, first guess at the structure, which DFT may not use (17 atoms): 13 s on 4 vCPUs (AMD EPYC).", "r²SCAN single point, 8 runs (17 atoms): from 11 s (36 k-points, spin-polarised) to 39 s (96 k-points, spin-polarised, light settings) on 4 vCPUs (AMD EPYC), summing to 2.6 min.", "r²SCAN single point, 3 runs: from 7 s (17 atoms, 324 k-points) to 48 s (34 atoms, 48 k-points, spin-polarised, light settings) on 16 vCPUs (AMD EPYC), summing to 80 s.", "r²SCAN relaxation, 2 runs (17 atoms, 175 k-points, spin-polarised, 5 steps): 27 to 33 s each on 16 vCPUs (AMD EPYC).", "r²SCAN single point with band energies (17 atoms, 175 k-points, bands at 95 k-points): 13 s on 16 vCPUs (AMD EPYC).", "Together these used 52 vCPU-minutes."]}}